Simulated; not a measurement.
{"formula": "SrSnTa2O7", "space_group": "I-4m2", "property": "band gap", "method": {"name": "HSE06, without phonons or spin–orbit coupling, but for the values that name the coupling", "program": "dft", "known_error": "In our tests on 31 oxides and halides of Zn, Cd, Ga, In, Ge, Sn or Sb, HSE06's gap was nearly always narrower than the measured one, by 0.55 eV on average."}, "notes": ["The change that spin–orbit coupling makes to the gap is from HSE06 made self-consistent with it.", "Coordinates of k are in the reciprocal axes of the conventional cell."], "values": {"band_gap_eV": 1.35, "gap_type": "indirect", "valence_top_at": "zone-boundary point k = (0.5, 0.5, 0.5)", "conduction_bottom_at": "Γ", "least_direct_gap_eV": 3.06, "least_direct_gap_at": "zone-boundary point k = (0, 0, 1)", "band_gap_with_spin_orbit_eV": 1.33, "least_direct_gap_with_spin_orbit_eV": 3.03}, "structure": {"cell": {"a": 3.952, "c": 20.946}, "sites": [["Sr", "2a", 0, 0, 0], ["Sn", "2c", 0, 0.5, 0.25], ["Ta", "4e", 0, 0, 0.4007], ["O", "2b", 0, 0, 0.5], ["O", "4e", 0, 0, 0.3099], ["O", "4f", 0, 0.5, 0.0915], ["O", "4f", 0, 0.5, 0.5879]], "relaxed_in": "r²SCAN", "starting_structure": "a calculated one from the Alexandria database"}, "ground_state": {"method": "r²SCAN", "program": "dft", "energy_above_hull_meV_per_atom": 126, "band_gap_eV": 0.76, "band_gap_with_spin_orbit_eV": 0.74, "magnetic_order": "none"}, "run_times": {"this_property": ["HSE06 single point with band energies, 2 runs (11 atoms): 10 s (25 k-points, bands at 2 k-points) and 16 s (147 k-points, bands at 3 k-points) on 16 vCPUs (AMD EPYC).", "HSE06+SOC single point with band energies (11 atoms, 25 k-points, bands at 2 k-points): 41 s on 16 vCPUs (AMD EPYC).", "Together these used 18 vCPU-minutes."]}}